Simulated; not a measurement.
{"material": "WB on GaSb(001)", "family": "metallic compounds on III–V and II–VI semiconductors", "design": {"semiconductor": "GaSb", "face": "(001)", "contact": "WB"}, "name": "WB on GaSb(001)", "semiconductor": "GaSb", "semiconductor_face": "(001)", "contact": "WB", "contact_structure": "relaxed from COD 9008954", "contact_space_group": "I4_1/amd", "spin": "none, so any magnetic order is left out", "terminating_element": null, "segregated_element": null, "method": "Periodic cells of alternating semiconductor and contact, each with two interfaces and its own orientation of the contact, which takes the strain. The learned potential PET-MAD chose each cell's endings and arrangement. Our DFT code then relaxed all but the semiconductor's middle in r²SCAN (PAW, 480 eV). A barrier joins r²SCAN's Fermi level to the bulk's HSE06 band edges through the electrostatic potential in that middle, with spin–orbit coupling in the valence edge. It and the interface energy are means of the cell's two interfaces. The interface energy is against the bulk semiconductor and the strained contact, whose strain energy is the learned potential's, at the chemical potentials given, which are in the middle of any range that is left free, and against the pure element for any added atoms. That with no reservoir has each cell at the potentials that favour it least, of those that the two crystals allow. A relaxation has settled once its forces are under 0.12 eV/Å and the next step promises under 0.03 eV, or once they are under 0.35 eV/Å and two steps have gained under 0.03 eV.", "check_against_measurements": {"summary": "This method failed its comparison with measurements on such contacts. Against 47 published barriers of cleanly laid contacts on III–V crystals, nearly all pure metals and two on an antimony-covered face, it was 0.30 eV off (root mean square), and 0.19 eV too low on average. The difference between two contacts on one crystal was 0.22 eV off, which is worse than the 0.17 eV of predicting none, though the difference between two semiconductors under one metal did beat that. These compounds, the ordered alloys and interface energies are unchecked. So these values are this method's, and aren't known to be a real contact's.", "properties": {}}, "notes": ["with one cell, the barrier is that of the arrangement found, and another search could give a different one", "every interface is clean and at 0 K; the search lets the outer 3 to 4 Å of each crystal mix, which for a reactive metal can take up most or all of the contact, as that may be only 11 Å thick", "the search is short and can miss the lowest arrangement, and the barriers have no image lowering or band bending", "the k-mesh is shifted to leave out the zone's centre, so states at a band's very edge aren't sampled; a negative barrier means that the Fermi level lies in the band, and its size is rough", "VASP supplied the band edges' small steps from the k-mesh to the true extrema, and the spin–orbit shift"], "caution": "Some of these results are doubtful; see the notes after them.", "electron_barrier_eV": 0.31, "hole_barrier_eV": 0.23, "hse06_band_gap_eV": 0.54, "interface_energy_J_per_m2": 1.79, "interface_energy_with_no_reservoir_J_per_m2": 1.84, "values_are": "means over the cells", "cells_without_a_result": 0, "barrier_standard_error_eV": 0.25, "barrier_standard_error_is": "from the difference between a cell's two interfaces", "chemical_potentials_against_the_elements_eV": {"Ga": -0.23, "Sb": -0.23, "W": -0.38, "B": -0.38}, "cells": [{"contact_face": "(001)", "contact_strains_percent": [-2.0, -2.0], "area_angstrom2": 37.6, "formula": "B24Ga17Sb18W24", "electron_barrier_eV": 0.31, "hole_barrier_eV": 0.23, "interface_energy_J_per_m2": 1.79, "rough_electron_barriers_at_the_semiconductors_upper_and_lower_faces_from_the_field_in_its_middle_eV": [0.56, 0.07], "k_mesh": [4, 4, 1], "largest_force_eV_per_angstrom": 0.11, "relaxation_settled": true, "thickest_mixed_layer_angstrom": 0.0, "contact_atoms": 48, "contact_atoms_over_3.6_angstrom_from_the_semiconductors": 33, "structure_from_the_learned_potential": {"lattice_angstrom": [[4.336, 4.336, 0.0], [-4.336, 4.336, 0.0], [-1.095, -1.376, 39.602]], "species": ["W", "W", "W", "W", "B", "B", "B", "B", "B", "B", "B", "B", "W", "W", "W", "W", "Ga", "Ga", "Sb", "Sb", "Sb", "Sb", "Ga", "Ga", "Sb", "Sb", "Ga", "Ga", "Sb", "Sb", "Ga", "Ga", "Sb", "Sb", "Ga", "Ga", "Sb", "Sb", "Ga", "Ga", "Sb", "Sb", "Ga", "Ga", "Sb", "Sb", "Ga", "Ga", "Sb", "Sb", "Ga", "W", "W", "W", "W", "B", "B", "B", "B", "B", "B", "B", "B", "W", "W", "W", "W", "W", "W", "W", "W", "B", "B", "B", "B", "B", "B", "B", "B", "W", "W", "W", "W"], "cartesian_positions_angstrom": [[-1.084, 7.592, -16.764], [-1.084, 3.256, -16.763], [1.088, 5.421, -16.763], [-3.249, 5.421, -16.763], [-1.08, 5.425, -16.024], [1.084, 3.251, -16.024], [-3.253, 3.252, -16.024], [-1.08, 1.089, -16.024], [0.002, 6.507, -15.026], [0.003, 2.171, -15.026], [2.17, 4.338, -15.019], [-2.166, 4.34, -15.019], [-2.166, 2.171, -14.271], [0.002, 4.339, -14.271], [-4.335, 4.339, -14.271], [2.17, 2.171, -14.269], [2.172, 4.366, -12.573], [-2.165, 4.308, -12.572], [0.06, 2.172, -12.226], [-0.048, 6.504, -12.225], [-2.168, 3.734, -9.916], [2.166, 4.95, -9.916], [-0.001, 4.336, -8.477], [-4.339, 4.336, -8.477], [0.046, 2.169, -6.919], [-0.045, 6.504, -6.92], [-2.168, 2.168, -5.366], [2.168, 2.168, -5.366], [-2.168, 4.336, -3.833], [2.168, 4.336, -3.833], [0.0, 0.0, -2.3], [0.0, 4.336, -2.3], [0.0, 2.168, -0.766], [0.0, 6.504, -0.766], [-2.168, 2.168, 0.766], [2.168, 2.168, 0.766], [-2.168, 4.336, 2.3], [2.168, 4.336, 2.3], [0.0, 0.0, 3.833], [0.0, 4.336, 3.833], [0.0, 2.168, 5.366], [0.0, 6.504, 5.366], [-2.223, 2.162, 6.92], [2.222, 2.165, 6.918], [-2.144, 4.324, 8.47], [2.142, 4.322, 8.474], [-0.0, 1.138, 9.465], [-0.004, 3.62, 9.932], [-2.199, 6.211, 12.248], [2.179, 6.222, 12.253], [-0.003, 4.07, 12.395], [-0.013, 6.201, 14.238], [2.147, 4.045, 14.241], [-2.168, 4.047, 14.243], [-0.01, 1.885, 14.252], [-0.011, 8.378, 14.866], [-0.01, 4.045, 14.922], [2.157, 6.213, 14.981], [-2.178, 6.212, 14.983], [1.075, 5.131, 15.961], [-1.096, 2.961, 15.967], [-1.091, 7.3, 15.963], [-3.264, 5.125, 15.969], [-1.088, 5.125, 16.708], [1.069, 2.967, 16.71], [1.069, 7.3, 16.716], [3.245, 5.124, 16.718], [-1.095, 7.297, 18.527], [1.075, 5.131, 18.526], [-3.26, 5.132, 18.526], [-1.094, 2.962, 18.526], [1.073, 2.963, 19.254], [-1.094, 5.13, 19.254], [3.243, 5.13, 19.252], [1.073, 7.299, 19.253], [-2.177, 6.214, 20.292], [-0.009, 4.046, 20.292], [-0.009, 8.382, 20.291], [2.159, 6.214, 20.29], [2.161, 4.046, 21.016], [-0.008, 6.213, 21.016], [-0.008, 1.877, 21.016], [-2.176, 4.046, 21.016]]}, "structure_relaxed_in_r2scan": {"lattice_angstrom": [[4.336, 4.336, 0.0], [-4.336, 4.336, 0.0], [-1.097, -1.392, 39.501]], "species": ["W", "W", "W", "W", "B", "B", "B", "B", "B", "B", "B", "B", "W", "W", "W", "W", "Ga", "Ga", "Sb", "Sb", "Sb", "Sb", "Ga", "Ga", "Sb", "Sb", "Ga", "Ga", "Sb", "Sb", "Ga", "Ga", "Sb", "Sb", "Ga", "Ga", "Sb", "Sb", "Ga", "Ga", "Sb", "Sb", "Ga", "Ga", "Sb", "Sb", "Ga", "Ga", "Sb", "Sb", "Ga", "W", "W", "W", "W", "B", "B", "B", "B", "B", "B", "B", "B", "W", "W", "W", "W", "W", "W", "W", "W", "B", "B", "B", "B", "B", "B", "B", "B", "W", "W", "W", "W"], "cartesian_positions_angstrom": [[-1.084, 7.593, -16.754], [-1.081, 3.257, -16.755], [1.084, 5.426, -16.756], [-3.251, 5.426, -16.752], [-1.08, 5.425, -16.016], [1.081, 3.257, -16.014], [-3.252, 3.255, -16.022], [-1.081, 1.093, -16.02], [0.004, 6.508, -14.99], [-0.002, 2.174, -14.988], [2.168, 4.342, -14.995], [-2.166, 4.341, -14.995], [-2.168, 2.173, -14.267], [0.002, 4.344, -14.252], [-4.335, 4.34, -14.262], [2.169, 2.173, -14.271], [2.174, 4.396, -12.51], [-2.174, 4.29, -12.507], [0.075, 2.186, -12.228], [-0.086, 6.506, -12.228], [-2.173, 3.75, -9.88], [2.169, 4.93, -9.881], [-0.001, 4.338, -8.461], [-4.339, 4.339, -8.456], [0.043, 2.17, -6.904], [-0.044, 6.505, -6.904], [-2.168, 2.168, -5.366], [2.168, 2.168, -5.366], [-2.168, 4.336, -3.833], [2.168, 4.336, -3.833], [0.0, 0.0, -2.3], [0.0, 4.336, -2.3], [0.0, 2.168, -0.766], [0.0, 6.504, -0.766], [-2.168, 2.168, 0.766], [2.168, 2.168, 0.766], [-2.168, 4.336, 2.3], [2.168, 4.336, 2.3], [0.0, 0.0, 3.833], [0.0, 4.336, 3.833], [0.0, 2.168, 5.366], [0.0, 6.504, 5.366], [-2.222, 2.153, 6.911], [2.221, 2.161, 6.911], [-2.157, 4.322, 8.472], [2.166, 4.322, 8.487], [0.013, 1.21, 9.409], [-0.002, 3.693, 9.891], [-2.181, 6.199, 12.17], [2.15, 6.203, 12.205], [-0.011, 4.074, 12.336], [-0.029, 6.202, 14.208], [2.149, 4.014, 14.196], [-2.175, 4.048, 14.197], [0.001, 1.868, 14.202], [-0.013, 8.371, 14.776], [-0.013, 4.033, 14.872], [2.154, 6.2, 14.917], [-2.182, 6.201, 14.943], [1.07, 5.117, 15.916], [-1.097, 2.95, 15.917], [-1.095, 7.29, 15.938], [-3.268, 5.115, 15.935], [-1.089, 5.108, 16.674], [1.062, 2.96, 16.675], [1.062, 7.296, 16.667], [3.249, 5.108, 16.666], [-1.098, 7.284, 18.441], [1.077, 5.124, 18.448], [-3.264, 5.119, 18.444], [-1.102, 2.944, 18.447], [1.068, 2.954, 19.184], [-1.094, 5.114, 19.182], [3.242, 5.115, 19.182], [1.069, 7.288, 19.183], [-2.18, 6.203, 20.222], [-0.013, 4.034, 20.229], [-0.013, 8.37, 20.23], [2.156, 6.202, 20.228], [2.157, 4.034, 20.963], [-0.014, 6.203, 20.962], [-0.012, 1.863, 20.964], [-2.182, 4.036, 20.964]]}}], "notes_on_the_results": {"notes": ["at electron barriers under 0.20 eV the Fermi level is inside r²SCAN's own conduction band, whose electrons may hold the barrier up", "the search could add or remove atoms at the chemical potentials given, as if from a reservoir, and the interface energy includes what that gained; had the two crystals been their only source, with pure elements left over, the same cells would give 1.84 J/m², or less if those elements reacted in turn", "the calculated gap is 0.2 to 0.4 eV narrower than the measured one"]}, "run_times": ["structure search with the learned potential PET-MAD (83 atoms): 673 s on 16 vCPUs (AMD EPYC).", "r²SCAN relaxation in our DFT code (83 atoms): 180 s on 16 vCPUs (Intel Xeon).", "r²SCAN single point in our DFT code (83 atoms): 323 s on 16 vCPUs (Intel Xeon)."]}